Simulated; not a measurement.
{"material": "SrZrO₃/LaSc₀.₇₅In₀.₂₅O₃ on SrZrO₃(001)", "family": "junctions of perovskite oxides", "design": {"substrate": "SrZrO3", "face": "001", "first": "SrZrO3", "second": "LaSc0.75In0.25O3"}, "junction": "SrZrO₃/LaSc₀.₇₅In₀.₂₅O₃ on SrZrO₃(001)", "structure": "perovskite", "substrate": "SrZrO₃", "face": "(001)", "method": {"program": "dft", "version": "0.2.0 for most permittivities and relaxations of superlattices", "settings": "PAW at 520 eV. Each layer is relaxed in r²SCAN as a strained bulk crystal. Its band edges are those of a dielectric-dependent hybrid, which is PBE0 with its share of exact exchange set once to the inverse of the layer's electronic permittivity in r²SCAN. r²SCAN adds the shifts from a finer k-mesh and from spin–orbit coupling. The potentials at the atoms of an r²SCAN superlattice line up the two layers, whose middles are held while the interfaces relax, and the barriers are the mean of its two interfaces'."}, "check_against_measurements": {"summary": "The barrier for holes was compared with five measured junctions (Schafranek et al., 2011; Treske et al., 2015; Baniecki et al., 2017; Kim et al., 2019; Hoffmann et al., 2026), which are too few for a verdict. Two of the five are photoemission values that their authors think 0.3 and 0.4 eV too small, and two more junctions were left out since laboratories disagree. Its mean error was 0.58 eV in a value, more than the measured values' mean size of 0.34 eV, and 0.43 eV in a change between two junctions, which beats predicting no change (0.73 eV) only through one of the five. Two barriers calculated as 1.1 eV were measured as 0.16 and 0.30 eV, and one calculated as −0.54 eV as 0.15 eV. HSE06, which hadn't been chosen beforehand, did better on the same five, with 0.37 eV in a value and 0.16 eV in a change. The barrier for electrons did worse than predicting no change, with a mean error of 1.2 eV on six junctions, whose values were derived from valence offsets and gaps, or from tunnelling fits that their authors call underestimates (Kim et al., 2017 and 2019; Cho et al., 2021). Alloys and the gaps are unchecked.", "properties": {"barrier for holes": {"bar": "missed, with too few cases, an error in a change of 0.43 eV, against a bar of 0.35 and 0.73 for predicting no change, and an error in a value of 0.58 eV, against a bar of 0.17", "least_change_taken_as_resolved": "0.75 eV"}}, "failed": {"barrier for electrons": "an error in a change of 0.83 eV, against a bar of 0.13 and 0.27 for predicting no change"}}, "warnings": "An alloy is one small ordered cell, the interfaces are undoped, and the atoms don't vibrate. Whether a layer could be grown, or would relax its strain, separate or take another structure, is untested. Each bulk layer keeps a centre of inversion, so a ferroelectric is calculated unpolarised. The superlattice's free planes can polarise. In five junctions with a titanate, barring their moves in the plane changed the r²SCAN line-up by up to 0.05 eV. Relaxed in the DFT code's r²SCAN, eleven alloys' lattice constants lay from 0.1% below to 0.8% above the interpolated ones, so an alloy's strains can be out by that much. Two B cations in equal amounts are in rock-salt order, whose gap may be far from a random alloy's. The layers share an AO plane at one interface and a BO₂ plane at the other, and the barriers are the mean of the two. Those planes leave no charge even where the cations' valences differ, so any electron gas is left out.", "definitions": "The barrier for electrons is the second layer's conduction edge less the first's, and that for holes is the first's valence edge less the second's. Of the four methods, the last is the result, and the only one that the check against measurements speaks of. The substrate only sets the lattice in the plane. Strain is positive under tension, against a lattice that in an alloy is interpolated linearly between calculated ones.", "barriers_from_the_first_layer_into_the_second_eV": {"r²SCAN": {"electrons": 0.649, "holes": -0.415}, "HSE06": {"electrons": 1.046, "holes": -0.46}, "dielectric-dependent hybrid": {"electrons": 0.952, "holes": -0.564}, "that hybrid with spin–orbit coupling": {"electrons": 0.965, "holes": -0.569}}, "calculated_alignment": "staggered (type II)", "layers": [{"material": "SrZrO₃", "is_an_ordered_model_of_an_alloy": false, "strains_along_the_cell_vectors_in_the_plane_percent": [0.0, 0.0], "principal_strains_in_the_plane_percent": [0.0, 0.0], "strain_along_the_growth_percent": -0.1, "mean_bonds_A": {"Zr–O": 2.1}, "mean_B_O_B_angles_degrees": {"in the plane": 156.2, "across the plane": 155.5}, "electronic_permittivity_r2scan": 4.25, "share_of_exact_exchange": 0.236, "orbitals_of_the_edges_r2scan": {"valence": {"O 2p": 0.979, "Sr 5s": 0.009}, "conduction": {"O 2p": 0.024, "Zr 4d": 0.976}}, "gap_eV": {"r²SCAN": 4.283, "HSE06": 5.302, "dielectric-dependent hybrid": 5.932, "that hybrid with spin–orbit coupling": 5.925}, "structure_before_relaxing_A": {"symbols": ["O", "O", "O", "O", "O", "O", "O", "O", "O", "O", "O", "O", "Zr", "Zr", "Zr", "Zr", "Sr", "Sr", "Sr", "Sr"], "cell": [[5.812, 0.0, 0.0], [0.0, 5.812, 0.0], [0.0, 0.0, 8.22]], "positions": [[1.3077, 1.5983, -0.205485], [4.2137, 1.3077, 0.205485], [1.5983, 4.5043, -0.205485], [4.5043, 4.2137, 0.205485], [0.290621, 0.0, 2.055], [2.615379, 2.906, 2.055], [1.3077, 1.5983, 4.315485], [4.2137, 1.3077, 3.904515], [1.5983, 4.5043, 4.315485], [4.5043, 4.2137, 3.904515], [-0.290621, 0.0, 6.165], [3.196621, 2.906, 6.165], [0.0, 0.0, 0.0], [2.906, 2.906, 0.0], [0.0, 0.0, 4.11], [2.906, 2.906, 4.11], [2.906, 0.0, 2.055], [0.0, 2.906, 2.055], [2.906, 0.0, 6.165], [0.0, 2.906, 6.165]]}, "structure_after_relaxing_A": {"symbols": ["O", "O", "O", "O", "O", "O", "O", "O", "O", "O", "O", "O", "Zr", "Zr", "Zr", "Zr", "Sr", "Sr", "Sr", "Sr"], "cell": [[5.812, 0.0, 0.0], [0.0, 5.812, 0.0], [0.0, 0.0, 8.211578]], "positions": [[1.249176, 1.657868, 7.889033], [4.155176, 1.248132, 0.322545], [1.656824, 4.563868, 7.889033], [4.562824, 4.154132, 0.322545], [0.433001, 0.10454, 2.052894], [2.472999, 3.01054, 2.052894], [1.249176, 1.657868, 4.428333], [4.155176, 1.248132, 3.783244], [1.656824, 4.563868, 4.428333], [4.562824, 4.154132, 3.783244], [5.378999, -0.10454, 6.158683], [3.339001, 2.80146, 6.158683], [0.0, 0.0, 0.0], [2.906, 2.906, 0.0], [0.0, 0.0, 4.105789], [2.906, 2.906, 4.105789], [2.941757, -0.168638, 2.052894], [-0.035757, 2.737362, 2.052894], [2.870243, 0.168638, 6.158683], [0.035757, 3.074638, 6.158683]]}}, {"material": "LaSc₀.₇₅In₀.₂₅O₃", "is_an_ordered_model_of_an_alloy": true, "strains_along_the_cell_vectors_in_the_plane_percent": [0.92, 0.92], "principal_strains_in_the_plane_percent": [0.92, 0.92], "strain_along_the_growth_percent": -0.85, "mean_bonds_A": {"In–O": 2.167, "Sc–O": 2.116}, "mean_B_O_B_angles_degrees": {"in the plane": 148.5, "across the plane": 145.1}, "electronic_permittivity_r2scan": 4.57, "share_of_exact_exchange": 0.219, "orbitals_of_the_edges_r2scan": {"valence": {"O 2p": 0.94, "In 4d": 0.014, "Sc 3d": 0.006, "La 5p": 0.021, "La 5d": 0.012}, "conduction": {"O 2p": 0.027, "Sc 3d": 0.601, "La 5d": 0.077, "La 4f": 0.294}}, "gap_eV": {"r²SCAN": 4.517, "HSE06": 5.888, "dielectric-dependent hybrid": 6.319, "that hybrid with spin–orbit coupling": 6.322}, "structure_before_relaxing_A": {"symbols": ["O", "O", "O", "O", "O", "O", "O", "O", "O", "O", "O", "O", "In", "Sc", "Sc", "Sc", "La", "La", "La", "La"], "cell": [[5.812, 0.0, 0.0], [0.0, 5.812, 0.0], [0.0, 0.0, 8.100354]], "positions": [[1.3077, 1.5983, -0.202495], [4.2137, 1.3077, 0.202495], [1.5983, 4.5043, -0.202495], [4.5043, 4.2137, 0.202495], [0.290619, 0.0, 2.025088], [2.615381, 2.906, 2.025088], [1.3077, 1.5983, 4.252672], [4.2137, 1.3077, 3.847681], [1.5983, 4.5043, 4.252672], [4.5043, 4.2137, 3.847681], [-0.290619, 0.0, 6.075265], [3.196619, 2.906, 6.075265], [0.0, 0.0, 0.0], [2.906, 2.906, 0.0], [0.0, 0.0, 4.050177], [2.906, 2.906, 4.050177], [2.906, 0.0, 2.025088], [0.0, 2.906, 2.025088], [2.906, 0.0, 6.075265], [0.0, 2.906, 6.075265]]}, "structure_after_relaxing_A": {"symbols": ["O", "O", "O", "O", "O", "O", "O", "O", "O", "O", "O", "O", "In", "Sc", "Sc", "Sc", "La", "La", "La", "La"], "cell": [[5.812, 0.0, 0.0], [0.0, 5.812, 0.0], [-0.000919, -0.003978, 8.07587]], "positions": [[1.197232, 1.758249, 7.635486], [4.051304, 1.190762, 0.44903], [1.759777, 4.61726, 7.62684], [4.613848, 4.049773, 0.440384], [0.607539, 0.208621, 2.054595], [2.31262, 3.109473, 2.02369], [1.202525, 1.710933, 4.469392], [4.108571, 1.192424, 3.613805], [1.70251, 4.615598, 4.462064], [4.608555, 4.097089, 3.606478], [5.203541, -0.212599, 6.021275], [3.498461, 2.698549, 6.052179], [-0.0, -0.0, 0.0], [2.906, 2.906, 0.0], [-0.00046, -0.001989, 4.037935], [2.90554, 2.904011, 4.037935], [2.966387, -0.252926, 2.034587], [-0.051193, 2.657671, 2.030602], [2.844694, 0.248948, 6.041282], [0.050274, 3.150351, 6.045268]]}}], "superlattice": {"thicknesses_A": {"LaSc₀.₇₅In₀.₂₅O₃": 22.2, "SrZrO₃": 26.7}, "atoms_held": [1, 3, 6, 8, 11, 14, 17, 20, 23, 26, 29, 31, 34, 36, 39, 42, 45, 48, 51, 53, 56, 59, 63, 66, 70, 73, 76, 79, 82, 85, 89, 92, 95, 98, 102, 105, 108, 111, 115, 118], "structure_before_relaxing_A": {"symbols": ["O", "O", "O", "O", "O", "O", "O", "O", "O", "O", "O", "O", "O", "O", "O", "O", "O", "O", "O", "O", "O", "O", "O", "O", "O", "O", "O", "O", "O", "O", "O", "O", "O", "In", "In", "In", "Sc", "Sc", "Sc", "Sc", "Sc", "Sc", "Sc", "Sc", "La", "La", "La", "La", "La", "La", "La", "La", "La", "La", "La", "O", "O", "O", "O", "O", "O", "O", "O", "O", "O", "O", "O", "O", "O", "O", "O", "O", "O", "O", "O", "O", "O", "O", "O", "O", "O", "O", "O", "O", "O", "O", "O", "O", "O", "O", "O", "O", "O", "O", "Zr", "Zr", "Zr", "Zr", "Zr", "Zr", "Zr", "Zr", "Zr", "Zr", "Zr", "Zr", "Zr", "Sr", "Sr", "Sr", "Sr", "Sr", "Sr", "Sr", "Sr", "Sr", "Sr", "Sr", "Sr", "Sr"], "cell": [[5.812, 0.0, 0.0], [0.0, 5.812, 0.0], [-0.002527, -0.01094, 48.896271]], "positions": [[1.195624, 1.751288, 48.455887], [1.197232, 1.758249, 7.635486], [1.196313, 1.754271, 15.711356], [4.050385, 1.186784, 8.5249], [4.049466, 1.182806, 16.60077], [1.758169, 4.610298, 48.447241], [1.759777, 4.61726, 7.62684], [1.758858, 4.613282, 15.70271], [4.612929, 4.045795, 8.516254], [4.61201, 4.041817, 16.592124], [0.607539, 0.208621, 2.054595], [0.60662, 0.204643, 10.130465], [0.605701, 0.200665, 18.206335], [2.31262, 3.109473, 2.02369], [2.311701, 3.105495, 10.09956], [2.310782, 3.101517, 18.17543], [1.202525, 1.710933, 4.469392], [1.201606, 1.706955, 12.545262], [1.200687, 1.702977, 20.621132], [4.108571, 1.192424, 3.613805], [4.107652, 1.188446, 11.689675], [4.106733, 1.184468, 19.765545], [1.70251, 4.615598, 4.462064], [1.701591, 4.61162, 12.537934], [1.700672, 4.607642, 20.613804], [4.608555, 4.097089, 3.606478], [4.607636, 4.093111, 11.682348], [4.606717, 4.089133, 19.758218], [5.203541, 5.599401, 6.021275], [5.202622, 5.595423, 14.097145], [3.498461, 2.698549, 6.052179], [3.497542, 2.694571, 14.128049], [3.496623, 2.690593, 22.203919], [0.0, 0.0, 0.0], [5.811081, 5.808022, 8.07587], [5.810162, 5.804044, 16.15174], [2.905081, 2.902022, 8.07587], [2.904162, 2.898044, 16.15174], [5.81154, 5.810011, 4.037935], [5.810621, 5.806033, 12.113805], [5.809702, 5.802055, 20.189675], [2.90554, 2.904011, 4.037935], [2.904621, 2.900033, 12.113805], [2.903702, 2.896055, 20.189675], [2.966387, 5.559074, 2.034587], [2.965468, 5.555096, 10.110457], [2.964549, 5.551118, 18.186327], [5.760807, 2.657671, 2.030602], [5.759888, 2.653693, 10.106472], [5.758969, 2.649715, 18.182342], [2.844694, 0.248948, 6.041282], [2.843775, 0.24497, 14.117152], [0.050274, 3.150351, 6.045268], [0.049355, 3.146373, 14.121138], [0.048436, 3.142395, 22.197008], [1.246649, 1.646928, 23.938992], [1.246649, 1.646928, 32.15057], [1.246649, 1.646928, 40.362148], [4.152649, 1.237192, 24.584082], [4.152649, 1.237192, 32.79566], [4.152649, 1.237192, 41.007238], [4.155176, 1.248132, 0.322545], [1.654297, 4.552928, 23.938992], [1.654297, 4.552928, 32.15057], [1.654297, 4.552928, 40.362148], [4.560297, 4.143192, 24.584082], [4.560297, 4.143192, 32.79566], [4.560297, 4.143192, 41.007238], [4.562824, 4.154132, 0.322545], [0.430474, 0.093601, 26.314431], [0.430474, 0.093601, 34.526009], [0.430474, 0.093601, 42.737587], [2.470472, 2.9996, 26.314431], [2.470472, 2.9996, 34.526009], [2.470472, 2.9996, 42.737587], [1.246649, 1.646928, 28.68987], [1.246649, 1.646928, 36.901448], [1.246649, 1.646928, 45.113026], [4.152649, 1.237192, 28.044781], [4.152649, 1.237192, 36.256359], [4.152649, 1.237192, 44.467937], [1.654297, 4.552928, 28.68987], [1.654297, 4.552928, 36.901448], [1.654297, 4.552928, 45.113026], [4.560297, 4.143192, 28.044781], [4.560297, 4.143192, 36.256359], [4.560297, 4.143192, 44.467937], [5.376472, 5.696521, 22.208642], [5.376472, 5.696521, 30.42022], [5.376472, 5.696521, 38.631798], [5.376472, 5.696521, 46.843376], [3.336474, 2.79052, 30.42022], [3.336474, 2.79052, 38.631798], [3.336474, 2.79052, 46.843376], [5.809473, 5.801061, 24.261537], [5.809473, 5.80106, 32.473115], [5.809473, 5.80106, 40.684693], [2.903473, 2.89506, 24.261537], [2.903473, 2.89506, 32.473115], [2.903473, 2.89506, 40.684693], [2.906, 2.906, 0.0], [5.809473, 5.801061, 28.367326], [5.809473, 5.80106, 36.578904], [5.809473, 5.801061, 44.790482], [2.903473, 2.89506, 28.367326], [2.903473, 2.89506, 36.578904], [2.903473, 2.89506, 44.790482], [2.93923, 5.632423, 26.314431], [2.93923, 5.632423, 34.526009], [2.93923, 5.632423, 42.737587], [5.773716, 2.726422, 26.314431], [5.773716, 2.726422, 34.526009], [5.773716, 2.726422, 42.737587], [2.867716, 0.157699, 22.208642], [2.867716, 0.157699, 30.42022], [2.867716, 0.157699, 38.631798], [2.867716, 0.157699, 46.843376], [0.03323, 3.063698, 30.42022], [0.03323, 3.063698, 38.631798], [0.03323, 3.063698, 46.843376]]}, "structure_after_relaxing_A": {"symbols": ["O", "O", "O", "O", "O", "O", "O", "O", "O", "O", "O", "O", "O", "O", "O", "O", "O", "O", "O", "O", "O", "O", "O", "O", "O", "O", "O", "O", "O", "O", "O", "O", "O", "In", "In", "In", "Sc", "Sc", "Sc", "Sc", "Sc", "Sc", "Sc", "Sc", "La", "La", "La", "La", "La", "La", "La", "La", "La", "La", "La", "O", "O", "O", "O", "O", "O", "O", "O", "O", "O", "O", "O", "O", "O", "O", "O", "O", "O", "O", "O", "O", "O", "O", "O", "O", "O", "O", "O", "O", "O", "O", "O", "O", "O", "O", "O", "O", "O", "O", "Zr", "Zr", "Zr", "Zr", "Zr", "Zr", "Zr", "Zr", "Zr", "Zr", "Zr", "Zr", "Zr", "Sr", "Sr", "Sr", "Sr", "Sr", "Sr", "Sr", "Sr", "Sr", "Sr", "Sr", "Sr", "Sr"], "cell": [[5.812, 0.0, 0.0], [0.0, 5.812, 0.0], [-0.002527, -0.01094, 48.896271]], "positions": [[1.178354, 1.785858, 48.598093], [1.197232, 1.758249, 7.635486], [1.193342, 1.753327, 15.706111], [4.050385, 1.186784, 8.5249], [4.041886, 1.176519, 16.601361], [1.802233, 4.641242, 48.588887], [1.759777, 4.61726, 7.62684], [1.756189, 4.612912, 15.700331], [4.612929, 4.045795, 8.516254], [4.608814, 4.042602, 16.60256], [0.58797, 0.198647, 2.065697], [0.60662, 0.204643, 10.130465], [0.598044, 0.198603, 18.207104], [2.338352, 3.088236, 2.036568], [2.311701, 3.105495, 10.09956], [2.315773, 3.088499, 18.167338], [1.201502, 1.717753, 4.466855], [1.201606, 1.706955, 12.545262], [1.156655, 1.718701, 20.579894], [4.109891, 1.198154, 3.622262], [4.107652, 1.188446, 11.689675], [4.107088, 1.198171, 19.771471], [1.711499, 4.623034, 4.455719], [1.701591, 4.61162, 12.537934], [1.611123, 4.528588, 20.571998], [4.60876, 4.096169, 3.61982], [4.607636, 4.093111, 11.682348], [4.5753, 4.097011, 19.80206], [5.203372, 5.597568, 6.025401], [5.202622, 5.595423, 14.097145], [3.499939, 2.698308, 6.057812], [3.497542, 2.694571, 14.128049], [3.44864, 2.780773, 22.237272], [0.014571, -0.002814, -0.026166], [5.811081, 5.808022, 8.07587], [5.806907, 5.805235, 16.15328], [2.905081, 2.902022, 8.07587], [2.901687, 2.897208, 16.152115], [5.807984, 5.808192, 4.039295], [5.810621, 5.806033, 12.113805], [5.812076, 5.800258, 20.191473], [2.915259, 2.910142, 4.057312], [2.904621, 2.900033, 12.113805], [2.867682, 2.881296, 20.176606], [2.949912, 5.581052, 2.045016], [2.965468, 5.555096, 10.110457], [2.959432, 5.553965, 18.195725], [5.761107, 2.648791, 2.038094], [5.759888, 2.653693, 10.106472], [5.751589, 2.65423, 18.200243], [2.845481, 0.249195, 6.047659], [2.843775, 0.24497, 14.117152], [0.052101, 3.150979, 6.049903], [0.049355, 3.146373, 14.121138], [0.037073, 3.137347, 22.109689], [1.191698, 1.699455, 23.85941], [1.246649, 1.646928, 32.15057], [1.248171, 1.644181, 40.352946], [4.127554, 1.23098, 24.612927], [4.152649, 1.237192, 32.79566], [4.15186, 1.236941, 41.000329], [4.089266, 1.252261, 0.473017], [1.623581, 4.539966, 23.89033], [1.654297, 4.552928, 32.15057], [1.652159, 4.54973, 40.355498], [4.558567, 4.138051, 24.600308], [4.560297, 4.143192, 32.79566], [4.557885, 4.142359, 41.001582], [4.574352, 4.094818, 0.467473], [0.445054, 0.110882, 26.304453], [0.430474, 0.093601, 34.526009], [0.433014, 0.096947, 42.729778], [2.459938, 3.001983, 26.305604], [2.470472, 2.9996, 34.526009], [2.464115, 2.996316, 42.729826], [1.246081, 1.651207, 28.688871], [1.246649, 1.646928, 36.901448], [1.244131, 1.656402, 45.108104], [4.155049, 1.243465, 28.04038], [4.152649, 1.237192, 36.256359], [4.15101, 1.244557, 44.444666], [1.654756, 4.557633, 28.681564], [1.654297, 4.552928, 36.901448], [1.66066, 4.557325, 45.096951], [4.55547, 4.152111, 28.034799], [4.560297, 4.143192, 36.256359], [4.554291, 4.145172, 44.443851], [5.325724, 5.619067, 22.242817], [5.378733, 5.697711, 30.415076], [5.376472, 5.696521, 38.631798], [5.344187, 5.664195, 46.80318], [3.334895, 2.793798, 30.415593], [3.336474, 2.79052, 38.631798], [3.357827, 2.769424, 46.840403], [5.783458, 5.820095, 24.248257], [5.809473, 5.80106, 32.473115], [5.809718, 5.800725, 40.685962], [2.910615, 2.901822, 24.244575], [2.903473, 2.89506, 32.473115], [2.902618, 2.894239, 40.679308], [2.872886, 2.912463, -0.036269], [5.81131, 5.803146, 28.361228], [5.809473, 5.80106, 36.578904], [5.802531, 5.808129, 44.793022], [2.900581, 2.893285, 28.361436], [2.903473, 2.89506, 36.578904], [2.903253, 2.899268, 44.769992], [2.938481, 5.622908, 26.331246], [2.93923, 5.632423, 34.526009], [2.936095, 5.63181, 42.729581], [5.768821, 2.72993, 26.318421], [5.773716, 2.726422, 34.526009], [5.771696, 2.724656, 42.73046], [2.846331, 0.179925, 22.136476], [2.868323, 0.15728, 30.422295], [2.867716, 0.157699, 38.631798], [2.867777, 0.172026, 46.807183], [0.032551, 3.06473, 30.422654], [0.03323, 3.063698, 38.631798], [0.030532, 3.099999, 46.816085]]}}, "run_times": ["r²SCAN relaxation of a strained layer in the DFT code, 4 runs (20 atoms): 45 to 124 s each on 16 vCPUs (AMD EPYC).", "r²SCAN bands and permittivity of a strained layer in the DFT code, 2 runs (20 atoms): 98 to 273 s each on 16 vCPUs (Intel Xeon).", "r²SCAN, HSE06, dielectric-dependent hybrid and spin–orbit levels of a strained layer in the DFT code, 2 runs (20 atoms): 230 to 235 s each on 16 vCPUs (AMD EPYC, Intel Xeon).", "r²SCAN relaxation of the superlattice (120 atoms): 212 s on 16 vCPUs (Intel Xeon)."]}